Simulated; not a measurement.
{"formula": "Sr2PdCu4Ga3", "space_group": "P-4m2", "property": "electric field gradients and quadrupole couplings", "method": {"name": "r²SCAN", "program": "our DFT code", "known_error": "In our tests on 74 crystals, 83 quadrupole couplings of various elements lay typically 10% from the measured ones, and within 25% four times in five, though small ones can be far off."}, "notes": ["The gradients are for atoms at rest. Vzz is the tensor's principal value of largest size. A coupling is the size of eQVzz/h, for the isotope's tabulated quadrupole moment Q (Stone, IAEA, INDC(NDS)-0833, 2021). A site's number counts its element's sites in the structure's order.", "The gradient at Pd is what is left of large parts that cancel. In our repeats of gradients over 0.3 × 10²¹ V/m² that passed our other checks, our DFT code's and VASP's sizes differed by over a quarter at 3 of 36 sites of Pd and 12 of 55 of Pt."], "caution": "Some of these results are doubtful; see the notes after them.", "values": {"sites": {"Sr": {"Vzz_1e21_V_per_m2": -0.49, "asymmetry": 0.12, "isotope": "87Sr", "quadrupole_coupling_size_MHz": 3.63, "highest_NQR_line_MHz": 0.604}, "Pd": {"Vzz_1e21_V_per_m2": 2.8, "asymmetry": 0.0, "isotope": "105Pd", "quadrupole_coupling_size_MHz": 44.7, "highest_NQR_line_MHz": 13.4}, "Cu1": {"Vzz_1e21_V_per_m2": 1.92, "asymmetry": 0.0, "Vzz_axis": "along c", "isotope": "63Cu", "quadrupole_coupling_size_MHz": 10.2, "highest_NQR_line_MHz": 5.1}, "Cu2": {"Vzz_1e21_V_per_m2": 1.55, "asymmetry": 0.0, "Vzz_axis": "along c", "isotope": "63Cu", "quadrupole_coupling_size_MHz": 8.22, "highest_NQR_line_MHz": 4.11}, "Cu3": {"Vzz_1e21_V_per_m2": 1.69, "asymmetry": 0.09, "Vzz_axis": "at right angles to c", "isotope": "63Cu", "quadrupole_coupling_size_MHz": 9.0, "highest_NQR_line_MHz": 4.5}, "Ga1": {"Vzz_1e21_V_per_m2": -3.54, "asymmetry": 0.0, "isotope": "69Ga", "quadrupole_coupling_size_MHz": 14.7, "highest_NQR_line_MHz": 7.33}, "Ga2": {"Vzz_1e21_V_per_m2": 0.36, "asymmetry": 0.67, "isotope": "69Ga", "quadrupole_coupling_size_MHz": 1.47, "highest_NQR_line_MHz": 0.787}}}, "structure": {"cell": {"a": 4.275, "c": 10.206}, "sites": [["Sr", "2g", 0, 0.5, 0.2484], ["Pd", "1a", 0, 0, 0], ["Cu", "1c", 0.5, 0.5, 0.5], ["Cu", "1d", 0, 0, 0.5], ["Cu", "2g", 0, 0.5, 0.8636], ["Ga", "1b", 0.5, 0.5, 0], ["Ga", "2g", 0, 0.5, 0.6177]], "relaxed_in": "r²SCAN", "starting_structure": "a calculated one from the Alexandria database"}, "ground_state": {"method": "r²SCAN", "program": "our DFT code", "energy_above_hull_meV_per_atom": 93, "magnetic_order": "none"}, "notes_on_the_results": {"notes": ["By Löwdin's projections, Cu1's d orbitals hold 9.70 electrons, and dxy + dx²−y² − (dxz + dyz)/2 − dz² is −0.01, with z along the axis of Vzz; Cu2's d orbitals hold 9.70 electrons, and dxy + dx²−y² − (dxz + dyz)/2 − dz² is −0.01, with z along the axis of Vzz; Cu3's d orbitals hold 9.73 electrons, and dxy + dx²−y² − (dxz + dyz)/2 − dz² is +0.02, with z along the axis of Vzz. These counts move charge from anions to cations, so they compare only between sites with like neighbours, and to about 0.03 electron. A positive imbalance makes Vzz more positive, but uneven p orbitals, which aren't counted, often outweigh it.", "At Sr, Pd, Ga1 and Ga2, a coarser mesh of k-points may change the gradient by up to a quarter, or by 0.04 × 10²¹ V/m² where it is small."]}, "run_times": {"this_property": ["Our DFT code, r²SCAN single point with electric field gradients (10 atoms, 2,250 k-points): 42 s on 16 vCPUs (AMD EPYC).", "Our DFT code, r²SCAN single point with electric field gradients (10 atoms, 968 k-points): 2.6 min on 4 vCPUs (Intel Xeon).", "Our DFT code, r²SCAN single point (10 atoms, 486 k-points): 91 s on 4 vCPUs (Intel Xeon).", "Together these used 28 vCPU-minutes."]}}